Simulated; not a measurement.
{"fragment": "PH3", "formula": "PH3", "face": "Ir(111)", "about": "Part of a network of reactions for the thermal atomic layer deposition of Ir on itself. The slab was cut from the crystal at rev-vdW-DF2's lattice (a = 3.859 Å), and is 11.1 Å thick, with its lowest 67% of atoms held. In rev-vdW-DF2's tests of this slab with Cl, CO and an adatom, a finer k-mesh than the energies' moved an energy of adsorption by up to 0.02 eV (1.0%), a wider cell (where the site was the same) by 0.05 eV (2.3%), and more held layers by 0.06 eV (2.9%), where the percentages are of those energies' mean size.", "method": "Plane-wave PAW DFT. rev-vdW-DF2 made the structures and vibrations, from starts that learned potentials proposed, and r²SCAN+rVV10, optB88-vdW and RPBE are single points on those structures. optB88-vdW is close kin to rev-vdW-DF2, so their agreement shows little, and RPBE has no dispersion, so it binds large fragments too weakly. A star marks what is adsorbed. Each fragment is alone in its cell on a clean face, where a film that grows is crowded and rough. Energies are electronic, with no zero-point energy unless they say so. The slab is Ir96, with its lowest 64 atoms held, in a cell of 1.03 nm² by 27.5 Å, with a dipole correction. Its k-mesh is 2×2 shifted for structures and 3×3 shifted for energies, which are extrapolated from a Gaussian smearing of 0.2 eV. Each energy had a search for lower electronic states. rev-vdW-DF2's also tested for a magnet, and the other methods have spin only where it found one. Free molecules and solids were relaxed in rev-vdW-DF2 too, in cells and meshes of their own, and each method has one cutoff for them and the slab. Atoms count as bonded within 1.22 times the sum of their covalent radii plus 0.1 Å, and hollows of different stacking aren't told apart. Wavenumbers are with the slab held still, so by the reduced mass the stretch of a bond to one of its atoms is too low, by up to about half where that atom is much the lighter.", "search": "The learned potential PET-MAD relaxed 32 starts, which were made by docking it at random sites. It then tried 16 changes to the lowest. Another learned potential relaxed 96 more starts. DFT relaxed 2 of the proposed structures.", "known_errors": ["Against 9 binding energies of H, O and small molecules on Ru, Rh and Ir, derived from measurements, the mean absolute error was 0.33 eV (29% of the mean size) in rev-vdW-DF2, 0.49 (43%) in r²SCAN+rVV10, 0.33 (29%) in optB88-vdW and 0.29 (25%) in RPBE. In rev-vdW-DF2, all of them were too strong. RPBE's error is mostly that of NH₃ and two alkanes, which it binds too weakly or not at all. In rev-vdW-DF2, 7 differences between them of over 0.2 eV (0.61 on average) were 25% off, and 100% had the right sign. So rev-vdW-DF2 missed our pass mark (0.2 eV and 25%, with differences under 50% off and 85% right in sign). Trends between faces are barely tested. No measured case had a halogen, a precursor or a large ligand, or was on Mo or a compound.", "A random 75 early fragments were searched again, about three times as hard and from another seed. In rev-vdW-DF2 that found a state over 0.1 eV lower (3% of a mean formation energy) in 6 of them, by at most 0.8 eV. The larger ones among them had had about 50 to 65 starts on PET-MAD, where later ones have 112."], "first_starts_that_became_something_else_on_PET-MAD": {"PH2* + H*": 5, "PH* + 2 H*": 2, "3 H* + P*": 1}, "adsorption_energy_eV": {"reaction": "PH3(g) → PH3*", "rev-vdW-DF2": -1.91, "r²SCAN+rVV10": -2.2, "optB88-vdW": -1.88, "RPBE": -1.31, "range": "0.89 eV, 49% of their mean size (0.32 eV without RPBE)", "signs": "agree"}, "desorption": {"about": "Whole, by detailed balance with an ideal gas, assuming that every collision sticks with no barrier, on 15 sites a nm². It may react sooner. The adsorbate's atoms vibrate harmonically on a rigid slab, with imaginary modes and those under 50 cm⁻¹ raised to that, which understates the entropy of what is loosely bound.", "°C": [200, 300, 400], "rev-vdW-DF2_zero_point_change_on_adsorbing_eV": 0.11, "free_energy_of_adsorption_at_10_Pa_eV": {"rev-vdW-DF2": [-0.73, -0.51, -0.28], "r²SCAN+rVV10": [-1.02, -0.8, -0.57], "optB88-vdW": [-0.7, -0.47, -0.25], "RPBE": [-0.13, 0.09, 0.31]}, "log10_rate_constant_per_s": {"rev-vdW-DF2": [-3.6, -0.3, 1.9], "r²SCAN+rVV10": [-6.7, -2.9, -0.2], "optB88-vdW": [-3.3, -0.1, 2.2], "RPBE": [2.7, 4.9, 6.4], "range": [9.4, 7.8, 6.6], "range_without_RPBE": [3.4, 2.8, 2.4]}}, "in_rev-vdW-DF2": {"bonded": "P to 1 Ir", "bonds_to_the_slab_Å": {"P1–Ir(s)": [2.25]}, "own_bonds_Å": {"P1–H2": 1.42, "P1–H3": 1.42, "P1–H4": 1.42}, "bader_charge_e": 0.35, "bader_charges_e": {"P1": 1.7, "H2": -0.45, "H3": -0.45, "H4": -0.45}, "work_function_eV": {"clean": 5.75, "with_it": 4.91}, "d_band_centre_of_the_bonded_atoms_when_clean_eV": -2.13, "largest_move_of_a_slab_atom_Å": 0.15, "wavenumbers_cm-1": "26 73 74 340 585 586 993 1069 1070 2347 2354 2355", "structure_Å": "P1 0.00 0.00 2.39; H2 -1.09 0.62 3.06; H3 0.00 -1.26 3.06; H4 1.09 0.63 3.06; Ir(s) 0.00 0.00 0.15"}, "doubts": ["Some of these results are doubtful; see the notes after them."], "notes_on_the_results": {"doubts": ["In DFT 1 of its 2 starts didn't stay whole, and the lowest of those became 3 H* + P*, so this minimum may be a high and short-lived one, whose energy is no guide to how strongly the face binds it."]}, "run_times": ["a search for a fragment's poses with the learned potential PET-MAD (100 atoms): 182 s on 16 vCPUs (AMD EPYC).", "relaxations with a learned potential, and not DFT (100 atoms): 16 s on one shared H100.", "rev-vdW-DF2 relaxation of a slab, 3 runs (96 to 100 atoms): 58 to 449 s each on 16 vCPUs (AMD EPYC).", "rev-vdW-DF2 single point on a slab, with a search for lower electronic states, 3 runs (96 to 100 atoms): 30 to 715 s each on 16 vCPUs (AMD EPYC).", "r²SCAN+rVV10 single point on a slab, with a search for lower electronic states, 2 runs (96 to 100 atoms): 206 to 414 s each on 16 vCPUs (AMD EPYC).", "optB88-vdW single point on a slab, with a search for lower electronic states, 2 runs (96 to 100 atoms): 52 to 126 s each on 16 vCPUs (AMD EPYC).", "RPBE single point on a slab, with a search for lower electronic states, 2 runs (96 to 100 atoms): 39 to 78 s each on 16 vCPUs (AMD EPYC).", "rev-vdW-DF2 force constants of an adsorbate by finite differences in the DFT code (100 atoms): 657 s on 16 vCPUs (AMD EPYC)."]}